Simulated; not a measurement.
{"formula": "Ba2YBiO6", "space_group": "R-3", "property": "refractive index and optical absorption", "method": {"name": "r²SCAN by independent particles, moved to HSE06's gap, without excitons, local fields, phonons or spin–orbit coupling", "program": "dft", "known_error": "In our tests on 54 crystals with direct gaps over 1.2 eV, it missed the refractive index measured below the gap by 3% on average, while Abbe numbers were about a quarter too high, and absorption near the edge was often only half the measured."}, "notes": ["If p, d or f levels of Bi form a band edge, spin–orbit coupling mixes them, which can brighten a weak or forbidden transition, though not one that parity forbids.", "The onsets share the error of HSE06's gap. In our tests on 150 semiconductors to which it gave 1 to 4 eV, HSE06 missed the measured gap by 0.3 eV on average, and was up to about 1 eV too narrow in ionic ones.", "Coordinates of k are in the reciprocal axes of the conventional cell.", "The remaining notes are on the crystal's structure and ground state.", "The gap in r²SCAN is typically 20 to 30% too narrow, by our tests."], "caution": "Some of these results are doubtful; see the notes after them.", "structure": {"cell": {"a": 6.09, "c": 14.818}, "sites": [["Ba", "6c", 0, 0, 0.2505], ["Y", "3a", 0, 0, 0], ["Bi", "3b", 0, 0, 0.5], ["O", "18f", 0.011, 0.4622, 0.2479]], "relaxed_in": "r²SCAN", "starting_structure": "a calculated one from the Alexandria database"}, "values": {"refractive_index_at_long_wavelengths": 2.01, "electronic_permittivity": 4.06, "refractive_index_at_589_nm": 2.07, "refractive_index_at_589_nm_by_polarisation": {"across c": 2.07, "along c": 2.05}, "birefringence_at_long_wavelengths": 0.015, "birefringence_at_589_nm": 0.015, "abbe_number": 27, "onset_of_direct_absorption_at_1_per_μm_eV": 4.22, "onset_above_band_gap_eV": 0.42, "onset_of_direct_absorption_at_10_per_μm_eV": 4.51, "direct_absorption_at_589_nm_per_μm": 0, "efficiency_of_an_ideal_solar_cell_0.5_μm_thick_by_direct_absorption_percent": 0.0}, "ground_state": {"method": "r²SCAN", "program": "dft", "energy_above_hull_meV_per_atom": 0, "magnetic_order": "none"}, "notes_on_the_results": {"notes": ["Every transition is moved up by 1.05 eV, which makes the least direct gap 3.80 eV, as in HSE06. That is also its band gap.", "The transition across r²SCAN's least direct gap, at the zone-boundary point k = (0, 0.5, 1), is forbidden or nearly so: its Kane energy 2|p|²/m is under 0.01 eV. The first transition at that point whose mean Kane energy is 1 eV or more lies 0.90 eV higher.", "Direct absorption that is under 1 per μm, but can still matter in a thick piece, begins at the least direct gap of 3.80 eV.", "The polarisations' onsets lie close together: their spread, from where one reaches 1 per μm to where all do, is 0.02 eV.", "Up to 11 eV, the mean ε₂, smoothed, has peaks of 4.2 at 4.9 eV and 7.1 at 7.9 eV.", "Spin–orbit coupling, which is left out, widens the least direct gap by 0.05 eV, and may move the onsets by as much."]}, "run_times": {"this_property": ["HSE06 single point with band energies (10 atoms, 4×4×4 k-mesh, bands at 1 k-point): 19 s on 16 vCPUs (AMD EPYC).", "r²SCAN single point with independent-particle optics, 2 runs (10 atoms, 5×5×5 k-mesh): 9 s (1 k-point for the optics, 33 empty bands) and 6.2 min (49 empty bands) on 4 vCPUs (AMD EPYC).", "Together these used 31 vCPU-minutes."]}}